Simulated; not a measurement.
{"formula": "Sc2GeSi", "space_group": "P2_1/m", "property": "Bader charges", "method": {"name": "r²SCAN, with Bader's analysis of the density", "program": "our DFT code", "known_error": "In our tests on over 100 crystals, our DFT code's and VASP's mean charges of an element differed by 0.01 e in the median, and by about 0.3 e at most, in perchlorates, where our DFT code's match a calculation with all the electrons."}, "notes": ["A Bader charge is not an oxidation state: in a salt it's usually smaller, and in an alloy it also counts how the atoms share the space.", "Our own script averages the atoms' charges, and gives any maximum of the density on a bond between two like atoms of a non-metal or metalloid to those atoms.", "Electrons between the atoms, as in an electride, count as an atom's unless the density has a maximum there."], "structure": {"cell": {"a": 5.379, "b": 3.71, "c": 7.81, "beta": 107.79}, "sites": [["Sc", "2e", 0.2028, 0.25, 0.429], ["Sc", "2e", 0.7113, 0.25, 0.9328], ["Ge", "2e", 0.621, 0.25, 0.2928], ["Si", "2e", 0.1237, 0.25, 0.7921]], "relaxed_in": "r²SCAN", "starting_structure": "a calculated one from the Alexandria database"}, "values": {"mean_charges_e": {"Sc": 1.47, "Ge": -1.51, "Si": -1.43}, "mean_basin_volumes_Å3": {"Sc": 11.8, "Ge": 25.6, "Si": 24.9}}, "ground_state": {"method": "r²SCAN", "program": "our DFT code", "energy_above_hull_meV_per_atom": 8, "magnetic_order": "none"}, "run_times": {"this_property": ["Our DFT code, r²SCAN single point with Bader charges (8 atoms, 600 k-points): 12 s on 16 vCPUs (AMD EPYC)."]}}